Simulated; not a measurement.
{"formula": "CoAl4B2O10", "space_group": "P2_1/c", "property": "magnetic ordering temperature, exchange couplings and magnons", "method": {"name": "r²SCAN+U (U = 2.3 eV on Co) fit to collinear orders' energies, with a classical Monte Carlo", "program": "The DFT code and UppASD 6.0.2", "known_error": "On oxides and fluorides with a U it was mostly too low, and came within a quarter of the measured ordering temperature for 7 of 9 in our first test but only 1 of 11 in a second, where it gave 0.1 to 2 times the measured one, and it was far too high for a ferromagnetic iodide."}, "notes": ["These values belong to the calculated collinear order, which may well not be the real one, and another order would have others.", "The couplings are from the energies of collinear orders, with the relaxed crystal held. 13 runs were made, in cells of up to 68 atoms. The k-meshes have 18 to 36 points.", "The model leaves out anisotropy, which can hold a collinear order against a small gain.", "The Curie–Weiss temperature is much rougher than an ordering temperature, and can have the wrong sign where couplings compete.", "A coupling's neighbours are the number of such pairs that an atom of its first site has, on average.", "With the same couplings, quantum spins S would have mean-field and Curie–Weiss temperatures (S + 1)/S times as large as these classical ones.", "With a U the couplings and magnons may still be too strong. Classical spins order too low, which can hide that in the temperature.", "The remaining notes are on the crystal's structure and ground state.", "The measured crystal that matches it was made under high pressure, and may be only metastable at normal pressure.", "In our tests on oxides, the gap in r²SCAN with a U missed measured ones by 0.5 eV on average, and was about as often too wide as too narrow.", "r²SCAN+U can choose the wrong magnetic order, or give one to a crystal that really has none."], "caution": "The crystal's structure or ground state is in some doubt; see the notes after the results.", "structure": {"cell": {"a": 7.196, "b": 4.361, "c": 9.524, "beta": 108.32}, "sites": [["Co", "2a", 0, 0, 0], ["Al", "4e", 0.2036, 0.0205, 0.3319], ["Al", "4e", 0.425, 0.0048, 0.1087], ["B", "4e", 0.2093, 0.5705, 0.1492], ["O", "4e", 0.0412, 0.7078, 0.1852], ["O", "4e", 0.2127, 0.6986, 0.0046], ["O", "4e", 0.2192, 0.241, 0.156], ["O", "4e", 0.3799, 0.7424, 0.2575], ["O", "4e", 0.3868, 0.215, 0.9386]], "relaxed_in": "r²SCAN+U (U = 2.3 eV on Co)", "starting_structure": "a measured one from the Crystallography Open Database"}, "values": {"curie_temperature_K": null, "mean_field_temperature_K": null, "curie_weiss_temperature_K": 0.6, "model_keeps_the_order": false, "magnon_bandwidth_meV": null, "mean_spins_with_what_they_induce_μB": {"Co": 3.0}, "chief_couplings": [{"pair": "Co–Co", "distance_Å": 4.36, "neighbours": 2, "J_meV": -0.13}, {"pair": "Co–Co", "distance_Å": 5.24, "neighbours": 4, "J_meV": 0.12}, {"pair": "Co–Co", "distance_Å": 7.2, "neighbours": 2, "J_meV": -0.02}, {"pair": "Co–Co", "distance_Å": 7.59, "neighbours": 4, "J_meV": 0.0}, {"pair": "Co–Co", "distance_Å": 8.41, "neighbours": 2, "J_meV": 0.0}]}, "ground_state": {"method": "r²SCAN+U", "program": "dft", "energy_above_hull_meV_per_atom": 13, "magnetic_order": "ferromagnetic", "kind_of_order_is_decided_in_this_method": false}, "notes_on_the_results": {"notes": ["They are fitted to E = −Σ J e·e over pairs of unit vectors, so a positive J favours parallel spins. There are 5 couplings, out to 8.4 Å, which take in those of longer bonds. The fit has no separate term for one bond within that reach. The fit misses the energies by 0.00 meV per spin, where those energies span 0.54 meV per spin. One of the orders lies 0.08 meV per spin below the calculated order.", "All of one atom's couplings add up to: Co +0.15 meV.", "Cooled in UppASD, the model ends in a spiral with a period of about 9.2 Å, 0.13 meV per spin below this order. That gain is 62.5% of the cooled state's energy. In that state the Co–Co pairs at 4.36 Å that are parallel in this order have a mean cosine of −0.60, and the Co–Co pairs at 5.24 Å that are parallel in this order have a mean cosine of +0.45.", "In a classical Monte Carlo (UppASD) the cooled state orders at 0.78 K, against 1.6 K in mean field. Since that state isn't the collinear order that was calculated, neither of its temperatures is given as a value.", "The remaining notes are on the crystal's structure and ground state.", "The magnetic order is undecided, since the lowest states are too close to rank with confidence.", "The gap depends on the order: in r²SCAN+U and on the same k-points, another state, with opposed spins and no net moment, has a gap that is 0.09 eV wider."]}, "run_times": {"this_property": ["r²SCAN+U single point, 13 runs (spin-polarised): from 15 s (34 atoms, 36 k-points) to 57 s (68 atoms, 18 k-points) on 16 vCPUs (AMD EPYC), summing to 8.2 min.", "UppASD, classical Heisenberg Monte Carlo temperature scan with the model's ground state (2 spins and 14 couplings per cell, supercells of some thousands of spins): 15 s on 16 vCPUs (Intel Xeon).", "Together these used 2.2 vCPU-hours."]}}